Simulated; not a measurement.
{"formula": "Cu2ZnSnSe2S2", "space_group": "Fmm2", "property": "Seebeck coefficient against doping and temperature", "of": {"carriers": "electrons"}, "method": {"name": "Boltzmann equation at a constant relaxation time, on r²SCAN's bands with spin–orbit coupling", "program": "The DFT code and BoltzTraP2 26.3.1", "known_error": "In our tests on six undoped semimetals at 300 K, it had the wrong sign in four, and missed the measured coefficients by 9 to 177 μV/K. In later tests with the DFT code on ScAs and WSi₂, whose bands overlap by over 1 eV, it had the right signs, and missed their small coefficients by up to 7 μV/K. In our tests on 18 doped crystals with gaps under 1 eV in r²SCAN, it missed 76 measured coefficients by 24 μV/K in the median, and nine in ten by under 100."}, "notes": ["BoltzTraP2 interpolated the bands from 350 k-points that symmetry leaves distinct, and misses further points near the edges by about 1 meV.", "The undoped values hang on the gap, and the coefficient above all on the assumption that electrons and holes have the same relaxation time.", "Each mass is that of one parabolic band with as many electrons and the same conductivity or Seebeck coefficient. Those are of the electrons alone, and count the undoped crystal's own among them.", "The values without an axis are for grains of all orientations side by side.", "While one sign of carrier conducts, the coefficient depends on how the relaxation time changes with energy, and not on its length. The second set of values has scattering in proportion to the density of states, which in doped crystals missed measurements by more, nearly always falling short, and sometimes had the wrong sign.", "Doping only moves the Fermi level in the static crystal's bands, which is crude at 10²¹ per cm³. Phonon drag and polarons are left out, and whether the crystal can be so doped or so heated isn't calculated.", "The remaining notes are on the crystal's structure and ground state.", "r²SCAN puts Cu's and Ag's filled d levels too high, so such a compound's gap is typically 0.6 to 1.1 eV too narrow, and can close."], "caution": "Some of these results are doubtful; see the notes after them.", "values": {"net_doping_per_cm3": [1e+18, 1e+19, 1e+20, 1e+21], "seebeck_coefficient_microvolt_per_K": {"300 K": [-171, -69, -60, null], "600 K": [-109, -139, -109, null], "900 K": [-80, -122, -150, null]}, "seebeck_coefficient_with_scattering_by_density_of_states_microvolt_per_K": {"300 K": [-110, -12, 26, null], "600 K": [-103, -43, 36, null], "900 K": [-74, -58, 17, null]}, "seebeck_coefficient_by_axis_microvolt_per_K": {"a": {"300 K": [-161, -66, -62, null], "600 K": [-60, -129, -113, null], "900 K": [-36, -91, -156, null]}, "b": {"300 K": [-178, -71, -65, null], "600 K": [-154, -150, -118, null], "900 K": [-133, -162, -164, null]}, "c": {"300 K": [-176, -70, -52, null], "600 K": [-121, -137, -91, null], "900 K": [-76, -112, -122, null]}}, "conductivity_over_relaxation_time_1e18_per_ohm_m_s": {"300 K": [0.28, 1.8, 9.2, null], "600 K": [0.77, 1.7, 8.6, null], "900 K": [2.1, 2.4, 7.7, null]}, "conductivity_over_relaxation_time_by_axis_1e18_per_ohm_m_s": {"a": {"300 K": [0.31, 1.9, 9.1, null], "600 K": [0.87, 1.7, 8.6, null], "900 K": [2.3, 2.6, 7.9, null]}, "b": {"300 K": [0.28, 1.9, 10, null], "600 K": [0.74, 1.7, 9.8, null], "900 K": [2.1, 2.5, 8.9, null]}, "c": {"300 K": [0.26, 1.7, 8.2, null], "600 K": [0.7, 1.6, 7.3, null], "900 K": [1.8, 2.1, 6.3, null]}}, "undoped_seebeck_coefficient_microvolt_per_K": {"300 K": -161, "600 K": -91, "900 K": -75}, "undoped_seebeck_coefficient_with_scattering_by_density_of_states_microvolt_per_K": {"300 K": -227, "600 K": -112, "900 K": -76}, "undoped_seebeck_coefficient_by_axis_microvolt_per_K": {"a": {"300 K": -67, "600 K": -34, "900 K": -29}, "b": {"300 K": -260, "600 K": -145, "900 K": -128}, "c": {"300 K": -201, "600 K": -106, "900 K": -72}}, "undoped_conductivity_over_relaxation_time_1e18_per_ohm_m_s": {"300 K": 0.075, "600 K": 0.71, "900 K": 2.0}, "undoped_conductivity_over_relaxation_time_by_axis_1e18_per_ohm_m_s": {"a": {"300 K": 0.095, "600 K": 0.82, "900 K": 2.3}, "b": {"300 K": 0.065, "600 K": 0.67, "900 K": 2.0}, "c": {"300 K": 0.064, "600 K": 0.64, "900 K": 1.8}}, "undoped_carriers_of_each_sign_per_cm3": {"300 K": 2.2e+17, "600 K": 3.2e+18, "900 K": 1.4e+19}, "fermi_level_above_the_conduction_band_bottom_eV": {"300 K": [0.03, 0.15, 0.36, null], "600 K": [0.04, 0.12, 0.33, null], "900 K": [0.08, 0.11, 0.29, null]}, "conductivity_mass_in_electron_masses": {"300 K": [0.1, 0.15, 0.31, null], "600 K": [0.15, 0.18, 0.33, null], "900 K": [0.25, 0.26, 0.37, null]}, "seebeck_mass_in_electron_masses": {"300 K": [0.08, 0.11, 0.44, null], "600 K": [0.12, 0.15, 0.43, null], "900 K": [0.23, 0.25, 0.46, null]}, "highest_power_factor_over_relaxation_time_1e10_W_per_m_K2_s": {"300 K": 3.9, "600 K": 13, "900 K": 24}, "doping_at_that_power_factor_per_cm3": {"300 K": 2e+20, "600 K": 3e+20, "900 K": 4e+20}, "seebeck_coefficient_at_that_power_factor_microvolt_per_K": {"300 K": -50, "600 K": -83, "900 K": -106}, "with_a_coefficient_of_at_least_100_microvolt_per_K": {"highest_power_factor_over_relaxation_time_1e10_W_per_m_K2_s": {"300 K": 0.92, "600 K": 12}, "doping_at_that_power_factor_per_cm3": {"300 K": 3e+18, "600 K": 2e+20}, "seebeck_coefficient_at_that_power_factor_microvolt_per_K": {"300 K": -116, "600 K": -100}}, "gap_of_these_bands_eV": 0.14}, "structure": {"cell": {"a": 7.794, "b": 7.877, "c": 11.151}, "sites": [["Cu", "8b", 0.25, 0.25, 0], ["Zn", "4a", 0, 0, 0.2283], ["Sn", "4a", 0, 0, 0.7349], ["Se", "8c", 0, 0.2388, 0.3705], ["S", "8d", 0.2447, 0, 0.1036]], "relaxed_in": "r²SCAN", "starting_structure": "a calculated one from the Materials Project"}, "ground_state": {"method": "r²SCAN", "program": "dft", "energy_above_hull_meV_per_atom": 21, "magnetic_order": "none"}, "notes_on_the_results": {"notes": ["The undoped crystal's own electrons and holes change the coefficient by 10 μV/K or more up to 10¹⁹ per cm³ at 600 K and up to 10¹⁹ at 900 K, and the second set's often at heavier doping and lower temperature too. Those values hang on the gap, and on giving electrons and holes the same relaxation time. r²SCAN usually makes a gap too narrow. HSE06 gives these bands a gap of 0.82 eV.", "The bands have a gap of 0.14 eV, against a gap of 0.14 eV without spin–orbit coupling. A narrow gap or an overlap can change much with the method, and these results with it.", "Within 0.3 eV of their bottom, the conduction bands have minima at Γ (one valley) and at the zone-boundary point k = (0, 1, 0) (one valley, 0.29 eV higher). Here k is in the reciprocal axes of the conventional cell. Valleys with a barrier of under 15 meV between them count as one.", "A null Seebeck coefficient at one doping is where the Fermi level would lie over 0.5 eV beyond the gap, which wasn't calculated.", "The highest power factor is sought among the dopings of 10¹⁷ to 10²¹ per cm³ that give the coefficient the carriers' own sign, and leave the Fermi level within 0.5 eV of the gap. At 300 and 600 K its coefficient is under 100 μV/K in size, so the carriers' own conduction of heat would leave a poor thermoelectric."]}, "run_times": {"this_property": ["r²SCAN+SOC single point with band energies, 4 runs (8 atoms, 128 k-points): from 28 s (bands at 48 k-points) to 69 s (bands at 152 k-points) on 16 vCPUs (AMD EPYC), summing to 3.2 min.", "BoltzTraP2, band interpolation and Boltzmann transport (8 atoms, 10 bands, 350 irreducible k-points): 15 s on 4 vCPUs (Intel Xeon).", "BoltzTraP2, band interpolation and search for valleys (8 atoms, 10 bands, 350 irreducible k-points): 15 s on 4 vCPUs (Intel Xeon).", "Together these used 53 vCPU-minutes."]}}